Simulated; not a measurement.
{"formula": "NiVSe4", "space_group": "P2/m", "property": "orbital make-up of the electronic states", "method": {"name": "r²SCAN+rVV10, with Löwdin's projections of the states", "program": "our DFT code", "known_error": "In our tests on 61 crystals, our DFT code and VASP agreed within 0.05 eV on a centre and 1 point on a share nine times in ten, but another choice of orbitals often changes a share by 10 to 60% of itself, and typically moves a centre by 0.1 eV, or by 0.3 for an early metal's d and 0.7 for a metal's p."}, "notes": ["Our DFT code projects the states on free atoms' orbitals, made orthogonal by Löwdin's method, and our own script averages over energy, so counts and shares are approximate.", "A shell's centre is the mean energy of the middle 80% of its filled states, over all its element's atoms, and its marks are the means around their 10% and 90% points. Its count includes its share of the bonds, so a formally empty shell has one too.", "Energies are from the Fermi level, and states are counted down to −12 eV, or −17 for V 3d and Se 4p. A shell may have gaps between its marks, so its centre is a mean and needn't be a level. Weight in a distant band can pull a mark far out, and the centre too.", "Densities of states are of both spins, and are converged to about 5%, except beside narrow peaks and in dips. Those at the Fermi level are averaged over about 0.1 eV, so beside a steep edge they take in its tail.", "The rest of the states lies in shells that aren't named, such as most elements' outer s, or in no orbital, as between the atoms. Most metals' empty p shells aren't projected on, so their neighbours' counts and shares take in part of that weight.", "These states are calculated without spin–orbit coupling, which would split Se 4p.", "The remaining notes are on the crystal's structure and ground state.", "Without a U, r²SCAN+rVV10 can turn an insulating sulfide or selenide with moments into a metal, as r²SCAN did GaV₄S₈ in our tests, though most such metals had no gap in HSE06 either.", "r²SCAN+rVV10 can give a metal moments that are too large, or that the real one lacks, and can choose the wrong order."], "caution": "The crystal's structure or ground state is in some doubt; see the notes after the results.", "structure": {"cell": {"a": 6.02, "b": 3.413, "c": 6.209, "beta": 107.27}, "sites": [["Ni", "1a", 0, 0, 0], ["V", "1e", 0.5, 0.5, 0], ["Se", "2m", 0.2496, 0, 0.7547], ["Se", "2n", 0.2261, 0.5, 0.2333]], "relaxed_in": "r²SCAN+rVV10", "starting_structure": "a calculated one from the Alexandria database"}, "values": {"filled_shells": {"Ni 3d": {"electrons_per_atom": 8.6, "centre_eV": -2.78, "lower_mark_eV": -4.3, "upper_mark_eV": -1.4}, "V 3d": {"electrons_per_atom": 3.7, "centre_eV": -2.11, "lower_mark_eV": -5.6, "upper_mark_eV": -0.3}, "Se 4p": {"electrons_per_atom": 4.4, "centre_eV": -3.12, "lower_mark_eV": -5.2, "upper_mark_eV": -0.9}}, "states_at_the_fermi_level_per_eV_per_atom": 0.38, "mean_states_per_eV_per_atom_in_ranges_from_the_fermi_level": {"−1.5 to 0 eV": 0.64, "−0.3 to 0 eV": 0.49, "0 to 0.3 eV": 0.37, "0 to 1.5 eV": 0.65}, "shares_at_the_fermi_level_percent": {"Se 4p": 55, "V 3d": 34, "Ni 3d": 9, "the rest": 3}, "states_at_the_fermi_level_per_eV_per_atom_of_its_element": {"Ni 3d": 0.2, "V 3d": 0.76, "Se 4p": 0.31}}, "ground_state": {"method": "r²SCAN+rVV10", "program": "our DFT code", "energy_above_hull_meV_per_atom": 70, "magnetic_order": "ferromagnetic", "kind_of_order_is_decided_in_this_method": false}, "notes_on_the_results": {"notes": ["Within 1.5 eV of the Fermi level the density of states, per eV and atom and averaged over about 0.1 eV, is highest (0.97) at +0.80 eV. It stays above half of that from +0.43 to +1.48 eV. Within 1.5 eV of the Fermi level it is lowest (0.36) at +0.25 eV.", "The remaining notes are on the crystal's structure and ground state.", "The magnetic order is undecided, since the lowest states are too close to rank with confidence."]}, "run_times": {"this_property": ["Our DFT code, r²SCAN+rVV10 single point with density of states (6 atoms, 360 k-points, 2,508-point k-mesh for the density of states, spin-polarised): 78 s on 16 vCPUs (Intel Xeon)."]}}